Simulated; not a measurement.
{"step": "CCC* → C2* + C*", "face": "CsCl-type RuSi(110)", "about": "Part of a survey of atoms and small clusters of C, B, Si and P, some with N or O, which a precursor or co-reactant might leave in the thermal atomic layer deposition of RuSi on itself. The slab was cut from the crystal at rev-vdW-DF2's lattice (a = 2.931 Å), and is 6.3 Å thick, with its lowest 50% of atoms held and Ru and Si outermost. In rev-vdW-DF2 it had the lowest surface energy of 8 endings of 5 low-index faces that aren't polar, each in its smallest cell, at chemical potentials midway between those of the film's equilibria with its two neighbouring solids. In rev-vdW-DF2's tests of this slab with Cl, CO and an adatom, a finer k-mesh than the energies' moved an energy of adsorption by up to 0.03 eV (1.5%), a wider cell (where the site was the same) by 0.02 eV (1.1%), and more held layers by 0.04 eV (2.2%), where the percentages are of those energies' mean size. The film is taken to be this form of the crystal, though it may grow in another, or be amorphous.", "method": "Plane-wave PAW DFT in our DFT code. rev-vdW-DF2 made the structures and vibrations, from starts that learned potentials proposed, and r²SCAN+rVV10, optB88-vdW and RPBE are single points on those structures. optB88-vdW is close kin to rev-vdW-DF2, so their agreement shows little, and RPBE has no dispersion, so it binds large fragments too weakly. A star marks what is adsorbed. Each fragment is alone in its cell on a clean face, where a film that grows is crowded and rough. Energies are electronic, with no zero-point energy unless they say so. The slab is Ru32Si32, with its lowest 32 atoms held, in a cell of 0.97 nm² by 22.5 Å, with a dipole correction. Its k-mesh is 2×2 shifted for structures and 3×3 for energies, which are extrapolated from a Gaussian smearing of 0.2 eV. Each energy had a search for lower electronic states. rev-vdW-DF2's also tested for a magnet, and the other methods have spin only where it found one. Wavenumbers are with the slab held still, so by the reduced mass the stretch of a bond to one of its atoms is too low, by up to about half where that atom is much the lighter. Reactants and products are each at their lowest found, and apart, from runs that aren't among those timed here. Atoms count as bonded within 1.22 times the sum of their covalent radii plus 0.1 Å, and hollows of different stacking aren't told apart.", "search": "The learned potential PET-MAD began 18 scans and 40 guesses with the bonds half made, and refined the lowest, which it also tried at 24 other places. Another learned potential climbed from 32 copies of the lowest tops. DFT tried 4 of the lowest paths, and a lower one may exist. Moves between sites and conformers are taken to be faster than the step. One calculator jumped between all these structures, which is the likely cause of any warning on its trajectory's energy.", "known_errors": ["Against 15 barriers of small molecules on Ru, Rh, Ir and NiAl, derived from measurements (three are those of functionals that match molecular beams, one of them RPBE), the mean absolute error was 0.41 eV (46% of the mean size) in rev-vdW-DF2, 0.50 (55%) in r²SCAN+rVV10, 0.35 (39%) in optB88-vdW and 0.16 (18%) in RPBE. On average rev-vdW-DF2 put the 7 from the gas 0.56 eV (77%) too low, the 5 splittings on the surface 0.29 eV (31%) too low and the 3 recombinations 0.28 eV (22%) too high. In rev-vdW-DF2, 29 differences between them of over 0.2 eV (0.87 on average) were 58% off, and 86% had the right sign. So rev-vdW-DF2 missed our pass mark (0.2 eV and 25%, with differences under 50% off and 85% right in sign). RPBE met it. Trends between faces are barely tested. No measured case had a halogen, a precursor or a large ligand, or was on Mo or a silicide.", "No measured case had B, Si, P, a bare cluster or a C–C scission, and the error in an energy of formation grows with each atom.", "A random 162 steps were searched again on PET-MAD alone, about three times as hard and from another seed. In rev-vdW-DF2 its top was over 0.1 eV lower (about 14% of a typical barrier) in 24, and that much higher in 11. Only 10 of the lower ones were converged saddles that lead to the products, and those were at most 0.5 eV lower.", "As a test of the program alone, VASP made r²SCAN+rVV10 single points on the same structures for 1099 steps of smaller fragments without spin. Its barriers differed from our DFT code's by a mean 0.004 eV (0.6% of their mean size), and by at most 0.03."], "outcome": "The top is a saddle that was converged on DFT's forces, with a negative curvature along its mode. DFT relaxations from its two sides gave the structures before and after it. Those could stop at 0.05 eV/Å, so either may be a shelf and no true minimum.", "top_above_the_reactants_eV": {"rev-vdW-DF2": 1.81, "r²SCAN+rVV10": 1.9, "optB88-vdW": 1.77, "RPBE": 1.78, "range": "0.13 eV, 7% of their mean size (0.13 eV without RPBE)"}, "reaction_energy_eV": {"rev-vdW-DF2": 0.28, "r²SCAN+rVV10": 0.31, "optB88-vdW": 0.12, "RPBE": 0.36, "range": "0.24 eV, 90% of their mean size (0.19 eV without RPBE)", "signs": "agree"}, "rates": {"about": "By transition-state theory, at kT/h over the highest in free energy of the top and the two sides, with no tunnelling, diffusion or count of equivalent paths. Where two fragments meet, a constant is per site, and is to be multiplied by both coverages. The adsorbate's atoms vibrate harmonically on a rigid slab, with imaginary modes and those under 50 cm⁻¹ raised to that, which understates the entropy of what is loosely bound.", "°C": [200, 300, 400], "forward": {"rev-vdW-DF2_zero_point_change_to_the_top_eV": -0.07, "rev-vdW-DF2_prefactor_over_the_top_at_300_°C_per_s": "1.5e+13", "log10_rate_constant_per_s": {"rev-vdW-DF2": [-5.4, -2.1, 0.2], "r²SCAN+rVV10": [-6.4, -2.9, -0.5], "optB88-vdW": [-5.1, -1.8, 0.5], "RPBE": [-5.1, -1.9, 0.4], "range": [1.3, 1.1, 1.0], "range_without_RPBE": [1.3, 1.1, 1.0]}}, "backward": {"rev-vdW-DF2_zero_point_change_to_the_top_eV": -0.04, "rev-vdW-DF2_prefactor_over_the_top_at_300_°C_per_s": "1.1e+13", "log10_rate_constant_per_s": {"rev-vdW-DF2": [-2.8, 0.0, 2.0], "r²SCAN+rVV10": [-3.5, -0.5, 1.5], "optB88-vdW": [-4.2, -1.1, 1.0], "RPBE": [-1.6, 1.0, 2.8], "range": [2.6, 2.1, 1.8], "range_without_RPBE": [1.4, 1.1, 1.0]}}}, "in_rev-vdW-DF2": {"apart": {"CCC*": "C to 2 Ru and 1 Si (×2); C to 1 Ru", "C*": "C to 3 Ru and 2 Si", "C2*": "C to 2 Ru and 1 Si (×2)"}, "along_the_path": {"before": {"eV_against_the_top_on_the_structures_mesh": -1.82, "parting_C2–C3_Å": 1.35, "bonded": "C to 2 Ru and 1 Si (×2); C to 1 Ru"}, "top": {"eV_against_the_top_on_the_structures_mesh": 0.0, "parting_C2–C3_Å": 2.25, "bonded": "C to 2 Ru and 1 Si (×2); C to 1 Ru and 1 Si"}, "after": {"eV_against_the_top_on_the_structures_mesh": -0.09, "parting_C2–C3_Å": 2.65, "bonded": "C to 2 Ru and 1 Si (×2); C to 1 Ru and 1 Si"}}, "at_the_top": {"bonds_to_the_slab_Å": {"C1–Si(s)": [2.0], "C1–Ru(s)": [2.01, 2.27], "C2–Si(s)": [2.25], "C2–Ru(s)": [2.43], "C3–Si(s)": [1.83], "C3–Ru(s)": [1.96, 1.99]}, "own_bonds_Å": {"C1–C2": 1.31}, "bader_charge_e": -2.16, "bader_charges_e": {"C1": -0.91, "C2": -0.2, "C3": -1.05}, "work_function_eV": {"clean": 5.14, "with_it": 5.48}, "d_band_centre_of_the_bonded_atoms_when_clean_eV": -1.33, "largest_move_of_a_slab_atom_Å": 0.38, "wavenumbers_cm-1": "173i 192 316 393 434 454 496 679 1512", "structure_Å": "C1 0.00 0.00 1.25; C2 -1.04 -0.56 1.83; C3 -1.85 -2.42 0.88; Si(s) -1.40 0.79 0.07; Ru(s) -0.20 -1.83 -0.06; Ru(s) 1.36 0.58 -0.10; Si(s) -3.20 -1.50 0.06; Ru(s) -1.93 -4.13 -0.09"}}, "run_times": ["a search for a fragment's poses with the learned potential PET-MAD (67 atoms): 235 s on 16 vCPUs (AMD EPYC).", "a search for a step's saddles with the learned potential PET-MAD (67 atoms): 392 s on 16 vCPUs (Intel Xeon).", "rev-vdW-DF2 search for a saddle and its ends in our DFT code, with the learned potential PET-MAD choosing the steps, 2 runs (67 atoms): 225 to 1,275 s each on 16 vCPUs (AMD EPYC, Intel Xeon).", "rev-vdW-DF2 relaxation of a slab in our DFT code (64 atoms): 22 s on 16 vCPUs (AMD EPYC).", "rev-vdW-DF2 single point on a slab in our DFT code, with a search for lower electronic states, 3 runs (64 to 67 atoms): 13 to 281 s each on 16 vCPUs (AMD EPYC, Intel Xeon).", "r²SCAN+rVV10 single point on a slab in our DFT code, with a search for lower electronic states, 2 runs (64 to 67 atoms): 57 to 119 s each on 16 vCPUs (AMD EPYC).", "optB88-vdW single point on a slab in our DFT code, with a search for lower electronic states, 2 runs (64 to 67 atoms): 25 to 43 s each on 16 vCPUs (AMD EPYC, Intel Xeon).", "RPBE single point on a slab in our DFT code, with a search for lower electronic states, 2 runs (64 to 67 atoms): 15 to 24 s each on 16 vCPUs (AMD EPYC).", "searches for saddles and their ends with a learned potential, and not DFT (67 atoms): 16 s on one shared H100.", "rev-vdW-DF2 force constants of an adsorbate by finite differences in our DFT code (67 atoms): 150 s on 16 vCPUs (AMD EPYC)."]}